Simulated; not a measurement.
{"formula": "VCr", "space_group": "Imma", "property": "magnetocrystalline anisotropy and orbital moments", "method": {"name": "r²SCAN with spin–orbit coupling, in the projected form, by second variation, summed by tetrahedra", "program": "dft", "known_error": "On 20 ferromagnetic metals in our tests, given their measured structures and orders, it had the measured easy direction for 16 and the anisotropy constant within a factor of two for 10, but another order can reverse its sign. r²SCAN has no unique form for spins that can tilt. On 60 random magnets with small cells, in the DFT code but with smearing, older PAW data and coarser k-meshes, the spin–orbit part in its multicollinear form, which we trust less, differed from the projected form's by a median of 21%, and had the other sign for 6. In the projected form, second variation came within 10% of self-consistent runs for 56 of the 58 of those that had both."}, "notes": ["In the calculated order, spins are opposed in all of the Cr–Cr pairs at 2.51 Å and in all of the Cr–V pairs at 2.52 Å. The real crystal's pattern can be another.", "The anisotropy is for 0 K, and includes the dipolar energy. We haven't tested the orbital moments against measurements.", "The remaining notes are on the crystal's structure and ground state.", "r²SCAN can give a metal moments that are too large, or that the real one lacks, and can choose the wrong order."], "values": {"anisotropy_constant_MJ_per_m3": 0.098, "anisotropy_energy_meV_per_magnetic_atom": 0.0077, "easy_axis": "a", "hard_axis": "b", "direction_is_clear_of_the_k_point_error": true, "orbital_moments_μB": {"spins along a": {"V": -0.013, "Cr": -0.009}, "spins along c": {"V": -0.013, "Cr": -0.008}}}, "structure": {"cell": {"a": 2.938, "b": 4.082, "c": 8.397}, "sites": [["V", "4e", 0, 0.25, 0.1196], ["Cr", "4e", 0, 0.25, 0.629]], "relaxed_in": "r²SCAN", "starting_structure": "a calculated one from the Open Quantum Materials Database"}, "ground_state": {"method": "r²SCAN", "program": "dft", "energy_above_hull_meV_per_atom": null, "magnetic_order": "antiferromagnetic"}, "notes_on_the_results": {"notes": ["Spin–orbit coupling is added to the collinear state by second variation. In r²SCAN the spin moments within atomic spheres are V ±0.82, Cr ±1.44 μB. The magnetic atoms are taken to be those of V and Cr.", "The easiest direction is a. Spins along c cost 0.0077 meV per magnetic atom more, and along b, the hardest, 0.0130. The barrier between the first two is K = 0.098 MJ/m³, to within about 0.005 from the k-points and how they are summed.", "In meV per magnetic atom, the energy along c less that along a is made of +0.0066 from spin–orbit coupling in second variation with smearing, +0.0000 from removing the smearing and +0.0010 from the dipolar fields between the atoms (without a sample's shape). Half the change in each element's spin–orbit energy is V +0.0052, Cr +0.0015. That splits what two elements cause together equally between them, and would add up to the first part if second order were exact.", "Orbital moments are means over a site's atoms, projected on orthogonalised (Löwdin) atomic orbitals, in second variation, and positive where parallel to the atom's spin.", "The dipolar part is summed over the spin density of the run without spin–orbit coupling. It leaves out each atom's field on itself, taking an atom to be all the points that lie nearest to it. With touching spheres as the atoms, it would be +0.0009 meV per magnetic atom, in place of +0.0010.", "In its projected form, r²SCAN sees the spin density only along the direction that is being tested, so a tilt of the spins away from that direction has no exchange field.", "The finest k-mesh has 3,888 points. The directions' energies are summed on it by tetrahedra, which have no smearing but converge more slowly with the k-mesh. The density, the spin and orbital moments and the elements' shares have a Gaussian smearing of 0.1 eV. The PAW data and the cutoff, of 528 eV, are the defaults of the DFT code.", "The remaining notes are on the crystal's structure and ground state.", "The energy above the hull isn't given."]}, "run_times": {"this_property": ["r²SCAN single point (8 atoms, 486 k-points, spin-polarised): 23 s on 4 vCPUs (Intel Xeon).", "NumPy and SciPy, dipolar sum over the spin density: 4 s on 4 vCPUs (Intel Xeon).", "r²SCAN single point with force-theorem magnetic anisotropy, continued from the converged state (8 atoms, 486 k-points, 3,888-point k-mesh for the non-self-consistent bands, spin-polarised): 5.1 min on 4 vCPUs (Intel Xeon).", "Together these used 22 vCPU-minutes."]}}